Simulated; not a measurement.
{"material": "amorphous Lu₂O₃ on InP", "family": "amorphous insulators on silicon, germanium and other cubic channels", "design": {"channel": "InP", "host": "Lu", "guest": null, "share": 0.5, "nitrogen": 0}, "what": "one periodic stack of amorphous Lu₂O₃ and InP(001), with two interfaces", "formula": "In48Lu56O96P40", "method": "A stack is periodic, with two abrupt interfaces on InP(001), and has no native oxide, interlayer, hydrogen or fixed charge. Both of the channel's faces end in In. The insulator has just enough extra anions to take the electrons of the faces' cut bonds. The insulator was melted and quenched between the faces by the learned potential PET-MAD, with every mass set to 25 u, under restraints that keep the channel whole, its back bonds free of anions, the anions apart and the film unpolarised. Then r²SCAN relaxed it for up to about eight steps at one k-point, with the channel's inner planes held, and lined up the two sides by the potentials at their atoms. The insulator's edges are medians over 6 cells of the glass alone, which PET-MAD quenched and r²SCAN relaxed. They are from PBE0 with 1/ε∞ of exact exchange, in one snapshot of PET-MAD's zero-point and 300 K vibrations. The channel's edges are HSE06's at r²SCAN's lattice, with the valence edge raised as spin–orbit coupling raises r²SCAN's. The code is our DFT code, but for the channel's lattice and spin–orbit shift and the glass's ε∞, which are VASP's.", "check_against_measurements": {"summary": "This method failed its check, against internal photoemission from one group on 12 channels and photoemission from seven groups on silicon. Between channels, a change in the insulator's conduction edge over the channel's valence edge was 0.68 eV off (root mean square), where 0.5 was allowed and predicting no change gives 0.70. A change of insulator was 0.69 eV off for electrons, against 0.64, and 0.87 for holes, against 0.92. Without silica, both were about twice as far off as predicting no change. Against internal photoemission, the conduction edges of insulators other than silica lay 0.5 eV too low on silicon, on average, and 0.5 eV too high on germanium. Barriers for holes were 0.7 eV too high on average, and Al₂O₃'s and HfO₂'s on silicon 0.9 to 2.3 eV too high. Nine of the alloy channels weren't compared, SiGe among them. The channel's gap, which the barrier for electrons subtracts, is unchecked, as are the density, the permittivity and the bonds.", "properties": {}}, "caveats": ["The potential feels no long-range field, and it sets where the ions near the interface end up, and so the interface's dipole. Melting eight pairs again in r²SCAN moved their mean barriers by up to 0.7 eV, and the standard errors leave that out.", "A stack has a gap if r²SCAN gives it over 0.3 eV at its one k-point. The others are averaged in, and the mean is unsound if they are the majority.", "By our own rule, a cell is partly crystallised if its cations' strongest Bragg peak is over half a perfect crystal's. Glassy ones have 0.15 to 0.4 of it, and some lie between.", "The hybrid's gaps of these glasses can miss those of real films by about 2 eV either way. Silica's is 9.9 eV against a measured 8.9 (Afanas'ev and Stesmans, 2000)."], "this_stack": {"electron_barrier_ev": 2.348, "hole_barrier_ev": 1.817, "r2scan_gap_at_one_k_point_ev": 1.716}, "mean_of_all_stacks": {"electron_barrier_ev": 2.25, "hole_barrier_ev": 1.915, "percent_with_a_gap": 100.0}, "partly_crystallised": false, "strongest_bragg_peak_of_the_cations": 0.346, "mean_atom_of_the_channel_faces": {"bonds_to_insulator_anions": 2.188, "bonds_to_insulator_cations": 0.125, "bonds_along_the_face": 0.0, "share_with_under_four_bonds": 0.062}, "largest_force_left_ev_angstrom": 0.098, "quench_ps": 13.8, "structure_from_learned_potential": {"lattice_angstrom": [[11.81, 0.0, 0.0], [0.0, 11.81, 0.0], [0.0, 0.0, 31.721]], "sites_fractional": [["In", 0.0115, 0.0336, 0.4622], ["In", 0.2394, 0.2425, 0.4648], ["In", 0.0112, 0.5217, 0.4571], ["In", 0.2495, 0.7476, 0.4664], ["In", 0.5328, 0.0427, 0.4592], ["In", 0.7631, 0.324, 0.4766], ["In", 0.5061, 0.5405, 0.4721], ["In", 0.7284, 0.7682, 0.4827], ["P", 0.1257, 0.3745, 0.4174], ["P", 0.3759, 0.1313, 0.4181], ["P", 0.1274, 0.8842, 0.4218], ["P", 0.3756, 0.6302, 0.4188], ["P", 0.6185, 0.394, 0.4242], ["P", 0.8592, 0.1393, 0.4218], ["P", 0.6288, 0.879, 0.4232], ["P", 0.8629, 0.6454, 0.4202], ["In", 0.9958, 0.2478, 0.3724], ["In", 0.2505, 0.9996, 0.3721], ["In", 0.0003, 0.7548, 0.3743], ["In", 0.2518, 0.5002, 0.3718], ["In", 0.5058, 0.2585, 0.3727], ["In", 0.7575, 0.0038, 0.3726], ["In", 0.5031, 0.7542, 0.3726], ["In", 0.7557, 0.5095, 0.3733], ["P", 0.125, 0.125, 0.3258], ["P", 0.375, 0.375, 0.3258], ["P", 0.125, 0.625, 0.3258], ["P", 0.375, 0.875, 0.3258], ["P", 0.625, 0.125, 0.3258], ["P", 0.875, 0.375, 0.3258], ["P", 0.625, 0.625, 0.3258], ["P", 0.875, 0.875, 0.3258], ["In", 0.0, 0.0, 0.2792], ["In", 0.25, 0.25, 0.2792], ["In", 0.0, 0.5, 0.2792], ["In", 0.25, 0.75, 0.2792], ["In", 0.5, 0.0, 0.2792], ["In", 0.75, 0.25, 0.2792], ["In", 0.5, 0.5, 0.2792], ["In", 0.75, 0.75, 0.2792], ["P", 0.125, 0.375, 0.2327], ["P", 0.375, 0.125, 0.2327], ["P", 0.125, 0.875, 0.2327], ["P", 0.375, 0.625, 0.2327], ["P", 0.625, 0.375, 0.2327], ["P", 0.875, 0.125, 0.2327], ["P", 0.625, 0.875, 0.2327], ["P", 0.875, 0.625, 0.2327], ["In", 0.0, 0.25, 0.1862], ["In", 0.25, 0.0, 0.1862], ["In", 0.0, 0.75, 0.1862], ["In", 0.25, 0.5, 0.1862], ["In", 0.5, 0.25, 0.1862], ["In", 0.75, 0.0, 0.1862], ["In", 0.5, 0.75, 0.1862], ["In", 0.75, 0.5, 0.1862], ["P", 0.125, 0.125, 0.1396], ["P", 0.375, 0.375, 0.1396], ["P", 0.125, 0.625, 0.1396], ["P", 0.375, 0.875, 0.1396], ["P", 0.625, 0.125, 0.1396], ["P", 0.875, 0.375, 0.1396], ["P", 0.625, 0.625, 0.1396], ["P", 0.875, 0.875, 0.1396], ["In", 0.0011, 0.9992, 0.0937], ["In", 0.2495, 0.2518, 0.0938], ["In", 0.9953, 0.5051, 0.0925], ["In", 0.2511, 0.7468, 0.094], ["In", 0.5058, 0.9944, 0.0939], ["In", 0.7497, 0.2518, 0.0921], ["In", 0.4992, 0.4975, 0.0924], ["In", 0.753, 0.7461, 0.0912], ["P", 0.1284, 0.382, 0.0483], ["P", 0.3773, 0.1215, 0.0499], ["P", 0.1197, 0.8665, 0.0491], ["P", 0.3719, 0.6197, 0.0465], ["P", 0.6161, 0.3684, 0.0422], ["P", 0.8881, 0.1343, 0.047], ["P", 0.6301, 0.8731, 0.0427], ["P", 0.8728, 0.6246, 0.0403], ["In", 0.994, 0.2803, 0.9999], ["In", 0.2552, 0.9868, 0.0078], ["In", 0.0224, 0.7397, 0.9934], ["In", 0.2387, 0.5069, 0.9969], ["In", 0.5203, 0.2067, 0.9996], ["In", 0.7706, 0.003, 0.0029], ["In", 0.4784, 0.7627, 0.0023], ["In", 0.7497, 0.4869, 0.9958], ["O", 0.4966, 0.0028, 0.6275], ["Lu", 0.5997, 0.8026, 0.8568], ["Lu", 0.3179, 0.0184, 0.6328], ["O", 0.6557, 0.7294, 0.7955], ["Lu", 0.6634, 0.9285, 0.5986], ["Lu", 0.4091, 0.3386, 0.6538], ["Lu", 0.8652, 0.1786, 0.6394], ["O", 0.2708, 0.6914, 0.7106], ["O", 0.675, 0.3767, 0.5361], ["O", 0.2233, 0.6123, 0.5778], ["Lu", 0.8401, 0.7493, 0.8017], ["O", 0.3054, 0.4559, 0.6979], ["O", 0.0303, 0.445, 0.749], ["O", 0.2614, 0.4074, 0.6194], ["Lu", 0.6043, 0.8618, 0.7484], ["Lu", 0.0126, 0.2686, 0.8849], ["O", 0.1591, 0.2481, 0.7184], ["O", 0.6643, 0.9094, 0.67], ["O", 0.0378, 0.4971, 0.8791], ["O", 0.5187, 0.634, 0.8571], ["Lu", 0.2468, 0.8156, 0.5711], ["O", 0.677, 0.5014, 0.933], ["Lu", 0.9652, 0.3557, 0.5462], ["O", 0.6872, 0.2205, 0.6637], ["Lu", 0.548, 0.0597, 0.9071], ["Lu", 0.5811, 0.0749, 0.6838], ["Lu", 0.8398, 0.0323, 0.8642], ["Lu", 0.8074, 0.3187, 0.8155], ["O", 0.9519, 0.0087, 0.5269], ["O", 0.8583, 0.7016, 0.5234], ["O", 0.1029, 0.4556, 0.5205], ["O", 0.4029, 0.4416, 0.8658], ["O", 0.5382, 0.4454, 0.6808], ["O", 0.9485, 0.8869, 0.8881], ["Lu", 0.8319, 0.5368, 0.8913], ["O", 0.2362, 0.0011, 0.6957], ["Lu", 0.0608, 0.6271, 0.546], ["O", 0.7292, 0.9078, 0.5288], ["O", 0.3108, 0.8324, 0.6329], ["O", 0.4462, 0.5294, 0.779], ["O", 0.8151, 0.3329, 0.7483], ["O", 0.6555, 0.5421, 0.5989], ["Lu", 0.7622, 0.2414, 0.9285], ["O", 0.2608, 0.6458, 0.8857], ["Lu", 0.9798, 0.2615, 0.7348], ["O", 0.1042, 0.6579, 0.4823], ["O", 0.0526, 0.0823, 0.8613], ["O", 0.0892, 0.2882, 0.9457], ["Lu", 0.1424, 0.2706, 0.6432], ["O", 0.2372, 0.9989, 0.5746], ["O", 0.4563, 0.939, 0.714], ["Lu", 0.7675, 0.549, 0.5419], ["O", 0.7589, 0.7019, 0.8704], ["O", 0.8721, 0.4577, 0.4954], ["Lu", 0.0775, 0.6811, 0.9019], ["O", 0.4345, 0.6192, 0.6388], ["O", 0.8753, 0.229, 0.5126], ["Lu", 0.0592, 0.0161, 0.6955], ["Lu", 0.0483, 0.9921, 0.9277], ["Lu", 0.8496, 0.5119, 0.7322], ["O", 0.8205, 0.8466, 0.6113], ["O", 0.9441, 0.6502, 0.7596], ["O", 0.8416, 0.3479, 0.8824], ["O", 0.4427, 0.1839, 0.9414], ["O", 0.127, 0.8277, 0.9419], ["Lu", 0.4982, 0.5381, 0.9134], ["Lu", 0.3522, 0.6328, 0.8229], ["O", 0.8162, 0.5125, 0.818], ["O", 0.0165, 0.7106, 0.8373], ["Lu", 0.3147, 0.1497, 0.7268], ["O", 0.4608, 0.6877, 0.944], ["O", 0.5575, 0.7132, 0.705], ["Lu", 0.2937, 0.8641, 0.7391], ["O", 0.9818, 0.3247, 0.6691], ["Lu", 0.2561, 0.4252, 0.5523], ["Lu", 0.3147, 0.8102, 0.9182], ["Lu", 0.2638, 0.2326, 0.9345], ["O", 0.8005, 0.1351, 0.8091], ["Lu", 0.5007, 0.6275, 0.5735], ["Lu", 0.6163, 0.1197, 0.8077], ["Lu", 0.0729, 0.8885, 0.8247], ["O", 0.93, 0.5295, 0.5773], ["O", 0.6578, 0.1163, 0.9683], ["O", 0.8956, 0.1082, 0.7007], ["Lu", 0.6457, 0.3349, 0.7179], ["O", 0.661, 0.0557, 0.7458], ["O", 0.6729, 0.5237, 0.7398], ["Lu", 0.0736, 0.7098, 0.7159], ["O", 0.6011, 0.1449, 0.5051], ["Lu", 0.0236, 0.5365, 0.8106], ["Lu", 0.8256, 0.8161, 0.6762], ["Lu", 0.6204, 0.5551, 0.8016], ["Lu", 0.4808, 0.8155, 0.6547], ["O", 0.0312, 0.0855, 0.7633], ["Lu", 0.3768, 0.9584, 0.8302], ["O", 0.8302, 0.636, 0.6776], ["O", 0.3079, 0.4207, 0.9451], ["O", 0.8535, 0.329, 0.5999], ["O", 0.9011, 0.1339, 0.9197], ["O", 0.4576, 0.902, 0.8893], ["Lu", 0.2462, 0.5829, 0.6448], ["O", 0.1301, 0.132, 0.4934], ["O", 0.6217, 0.6374, 0.5097], ["Lu", 0.2095, 0.4105, 0.7505], ["O", 0.8453, 0.3493, 0.9753], ["O", 0.0509, 0.1043, 0.6329], ["O", 0.5644, 0.7793, 0.5969], ["O", 0.3055, 0.1899, 0.6555], ["O", 0.3684, 0.8829, 0.9782], ["Lu", 0.8431, 0.0225, 0.7577], ["O", 0.2069, 0.2739, 0.8718], ["O", 0.6997, 0.9272, 0.8964], ["O", 0.2261, 0.8954, 0.8642], ["Lu", 0.7749, 0.0879, 0.527], ["O", 0.4823, 0.2218, 0.7116], ["O", 0.2748, 0.0389, 0.7828], ["Lu", 0.6775, 0.3548, 0.6118], ["O", 0.6794, 0.1525, 0.8767], ["O", 0.4567, 0.1354, 0.8459], ["O", 0.071, 0.7992, 0.5652], ["O", 0.5055, 0.3025, 0.5976], ["O", 0.5689, 0.9427, 0.8129], ["O", 0.4372, 0.4857, 0.5311], ["O", 0.2061, 0.5156, 0.8102], ["O", 0.9987, 0.8523, 0.6867], ["O", 0.1267, 0.8345, 0.7633], ["Lu", 0.6538, 0.5841, 0.6667], ["O", 0.6074, 0.315, 0.8], ["Lu", 0.0974, 0.0948, 0.5593], ["Lu", 0.225, 0.4594, 0.8828], ["O", 0.7884, 0.85, 0.7429], ["Lu", 0.4306, 0.3089, 0.8237], ["O", 0.7629, 0.089, 0.5917], ["O", 0.1278, 0.6115, 0.9673], ["O", 0.1082, 0.2717, 0.5756], ["O", 0.0723, 0.5819, 0.6645], ["O", 0.9146, 0.6581, 0.9344], ["Lu", 0.5078, 0.2993, 0.5326], ["Lu", 0.1458, 0.1629, 0.8094], ["O", 0.0015, 0.2942, 0.8139], ["O", 0.8981, 0.9057, 0.9734], ["O", 0.1925, 0.0754, 0.9568], ["O", 0.3316, 0.2876, 0.5168], ["Lu", 0.904, 0.8511, 0.5554], ["O", 0.3464, 0.7693, 0.5193], ["O", 0.7627, 0.4345, 0.6701], ["Lu", 0.8223, 0.8094, 0.9213], ["Lu", 0.4306, 0.5802, 0.7147], ["Lu", 0.9248, 0.4857, 0.6413], ["O", 0.2948, 0.2754, 0.783], ["O", 0.8899, 0.9198, 0.8121], ["O", 0.3806, 0.7965, 0.7952]]}, "structure_after_r2scan": {"lattice_angstrom": [[11.81, 0.0, 0.0], [0.0, 11.81, 0.0], [0.0, 0.0, 31.721]], "sites_fractional": [["In", 0.0072, 0.0339, 0.462], ["In", 0.2383, 0.2382, 0.4642], ["In", 0.0095, 0.515, 0.4575], ["In", 0.2415, 0.7474, 0.4639], ["In", 0.5309, 0.0374, 0.4595], ["In", 0.7583, 0.3166, 0.4765], ["In", 0.504, 0.5388, 0.4726], ["In", 0.7307, 0.7602, 0.4822], ["P", 0.1253, 0.3711, 0.4167], ["P", 0.3759, 0.1283, 0.4175], ["P", 0.121, 0.8846, 0.4203], ["P", 0.3734, 0.6283, 0.4186], ["P", 0.6162, 0.3927, 0.4239], ["P", 0.8573, 0.1388, 0.4205], ["P", 0.6288, 0.8755, 0.423], ["P", 0.8621, 0.642, 0.4205], ["In", 0.9948, 0.2459, 0.3722], ["In", 0.2492, 0.9984, 0.3722], ["In", 0.9975, 0.7517, 0.3743], ["In", 0.2511, 0.4987, 0.3721], ["In", 0.5053, 0.2578, 0.3733], ["In", 0.755, 0.0015, 0.3727], ["In", 0.5016, 0.7525, 0.3732], ["In", 0.7532, 0.5073, 0.3741], ["P", 0.125, 0.125, 0.3258], ["P", 0.375, 0.375, 0.3258], ["P", 0.125, 0.625, 0.3258], ["P", 0.375, 0.875, 0.3258], ["P", 0.625, 0.125, 0.3258], ["P", 0.875, 0.375, 0.3258], ["P", 0.625, 0.625, 0.3258], ["P", 0.875, 0.875, 0.3258], ["In", 0.0, 0.0, 0.2792], ["In", 0.25, 0.25, 0.2792], ["In", 0.0, 0.5, 0.2792], ["In", 0.25, 0.75, 0.2792], ["In", 0.5, 0.0, 0.2792], ["In", 0.75, 0.25, 0.2792], ["In", 0.5, 0.5, 0.2792], ["In", 0.75, 0.75, 0.2792], ["P", 0.125, 0.375, 0.2327], ["P", 0.375, 0.125, 0.2327], ["P", 0.125, 0.875, 0.2327], ["P", 0.375, 0.625, 0.2327], ["P", 0.625, 0.375, 0.2327], ["P", 0.875, 0.125, 0.2327], ["P", 0.625, 0.875, 0.2327], ["P", 0.875, 0.625, 0.2327], ["In", 0.0, 0.25, 0.1862], ["In", 0.25, 0.0, 0.1862], ["In", 0.0, 0.75, 0.1862], ["In", 0.25, 0.5, 0.1862], ["In", 0.5, 0.25, 0.1862], ["In", 0.75, 0.0, 0.1862], ["In", 0.5, 0.75, 0.1862], ["In", 0.75, 0.5, 0.1862], ["P", 0.125, 0.125, 0.1396], ["P", 0.375, 0.375, 0.1396], ["P", 0.125, 0.625, 0.1396], ["P", 0.375, 0.875, 0.1396], ["P", 0.625, 0.125, 0.1396], ["P", 0.875, 0.375, 0.1396], ["P", 0.625, 0.625, 0.1396], ["P", 0.875, 0.875, 0.1396], ["In", 0.0013, 0.9991, 0.0938], ["In", 0.2511, 0.2501, 0.0941], ["In", 0.9964, 0.504, 0.092], ["In", 0.2525, 0.7456, 0.0941], ["In", 0.5065, 0.9933, 0.0935], ["In", 0.7511, 0.2504, 0.0916], ["In", 0.5013, 0.4953, 0.0924], ["In", 0.7543, 0.7442, 0.0911], ["P", 0.1319, 0.3809, 0.0485], ["P", 0.3787, 0.1214, 0.0492], ["P", 0.1221, 0.8672, 0.0495], ["P", 0.3722, 0.6166, 0.0469], ["P", 0.6177, 0.3659, 0.0415], ["P", 0.8896, 0.1331, 0.0461], ["P", 0.6316, 0.8707, 0.0425], ["P", 0.8737, 0.6229, 0.0398], ["In", 0.9977, 0.2805, 0.9997], ["In", 0.2592, 0.984, 0.0075], ["In", 0.0262, 0.7381, 0.9946], ["In", 0.2435, 0.5026, 0.9959], ["In", 0.5253, 0.2012, 0.9991], ["In", 0.7761, 0.996, 0.0026], ["In", 0.479, 0.7581, 0.0026], ["In", 0.7525, 0.4827, 0.9946], ["O", 0.4983, 0.9925, 0.6269], ["Lu", 0.5995, 0.7916, 0.8574], ["Lu", 0.3203, 0.0067, 0.6324], ["O", 0.6538, 0.7165, 0.7957], ["Lu", 0.6629, 0.9168, 0.5989], ["Lu", 0.4082, 0.3275, 0.6541], ["Lu", 0.8643, 0.1686, 0.6388], ["O", 0.2737, 0.6803, 0.7105], ["O", 0.6728, 0.373, 0.5346], ["O", 0.2247, 0.6054, 0.5765], ["Lu", 0.8394, 0.7376, 0.8023], ["O", 0.3079, 0.4461, 0.6974], ["O", 0.0313, 0.4342, 0.7489], ["O", 0.261, 0.3991, 0.6191], ["Lu", 0.6037, 0.8488, 0.7487], ["Lu", 0.0156, 0.2656, 0.8859], ["O", 0.1609, 0.2424, 0.7163], ["O", 0.6642, 0.8959, 0.6692], ["O", 0.0417, 0.4788, 0.8798], ["O", 0.5152, 0.6248, 0.8581], ["Lu", 0.2488, 0.8071, 0.5696], ["O", 0.6737, 0.4926, 0.9323], ["Lu", 0.9643, 0.3461, 0.5459], ["O", 0.6868, 0.2089, 0.6635], ["Lu", 0.5517, 0.0496, 0.9068], ["Lu", 0.5813, 0.0624, 0.684], ["Lu", 0.8453, 0.0223, 0.8644], ["Lu", 0.8066, 0.3047, 0.8162], ["O", 0.9522, 0.0025, 0.5258], ["O", 0.8617, 0.6933, 0.5232], ["O", 0.1014, 0.4497, 0.5189], ["O", 0.4072, 0.4271, 0.8649], ["O", 0.5419, 0.4306, 0.6797], ["O", 0.9513, 0.8745, 0.8888], ["Lu", 0.8266, 0.5265, 0.8913], ["O", 0.2353, 0.9895, 0.6956], ["Lu", 0.0599, 0.6207, 0.5454], ["O", 0.7302, 0.8999, 0.5271], ["O", 0.3113, 0.821, 0.6318], ["O", 0.4443, 0.5194, 0.7797], ["O", 0.8163, 0.3196, 0.7489], ["O", 0.6602, 0.5334, 0.6002], ["Lu", 0.7662, 0.2302, 0.9295], ["O", 0.2617, 0.6332, 0.8866], ["Lu", 0.9809, 0.2515, 0.7334], ["O", 0.1, 0.6545, 0.4809], ["O", 0.0516, 0.0689, 0.861], ["O", 0.0969, 0.2844, 0.9467], ["Lu", 0.1433, 0.2612, 0.6423], ["O", 0.2407, 0.9922, 0.5736], ["O", 0.4564, 0.9252, 0.713], ["Lu", 0.7691, 0.5405, 0.5421], ["O", 0.7593, 0.6925, 0.8699], ["O", 0.8708, 0.4493, 0.4946], ["Lu", 0.0765, 0.6645, 0.9039], ["O", 0.437, 0.6082, 0.6394], ["O", 0.874, 0.2213, 0.5112], ["Lu", 0.0588, 0.006, 0.6929], ["Lu", 0.0526, 0.983, 0.9271], ["Lu", 0.8469, 0.4998, 0.7344], ["O", 0.8211, 0.833, 0.6112], ["O", 0.9442, 0.6379, 0.7611], ["O", 0.8416, 0.338, 0.8828], ["O", 0.4484, 0.1776, 0.9411], ["O", 0.1289, 0.8164, 0.9424], ["Lu", 0.4912, 0.5261, 0.9148], ["Lu", 0.3523, 0.6254, 0.8231], ["O", 0.8129, 0.4994, 0.8178], ["O", 0.0161, 0.6939, 0.8392], ["Lu", 0.3126, 0.139, 0.7267], ["O", 0.457, 0.6787, 0.945], ["O", 0.5584, 0.701, 0.7053], ["Lu", 0.2938, 0.8532, 0.7393], ["O", 0.9818, 0.3132, 0.6676], ["Lu", 0.253, 0.4167, 0.552], ["Lu", 0.3158, 0.8, 0.9188], ["Lu", 0.2697, 0.2251, 0.9344], ["O", 0.8022, 0.1212, 0.8087], ["Lu", 0.5061, 0.6108, 0.5764], ["Lu", 0.6189, 0.1057, 0.8074], ["Lu", 0.0751, 0.8692, 0.826], ["O", 0.9321, 0.5197, 0.5774], ["O", 0.6598, 0.1065, 0.9682], ["O", 0.8949, 0.0954, 0.6994], ["Lu", 0.6449, 0.3202, 0.7191], ["O", 0.6624, 0.0427, 0.7453], ["O", 0.6689, 0.5097, 0.7408], ["Lu", 0.0731, 0.6964, 0.7173], ["O", 0.6032, 0.1435, 0.5032], ["Lu", 0.0234, 0.52, 0.8115], ["Lu", 0.8269, 0.8042, 0.6766], ["Lu", 0.6182, 0.543, 0.8026], ["Lu", 0.4806, 0.802, 0.6547], ["O", 0.0333, 0.0774, 0.761], ["Lu", 0.3778, 0.9479, 0.8307], ["O", 0.8332, 0.6248, 0.6789], ["O", 0.3187, 0.4185, 0.9444], ["O", 0.8506, 0.3188, 0.5989], ["O", 0.9071, 0.1255, 0.9206], ["O", 0.4591, 0.8917, 0.8899], ["Lu", 0.2474, 0.5755, 0.6443], ["O", 0.1299, 0.1267, 0.4925], ["O", 0.625, 0.6294, 0.5087], ["Lu", 0.211, 0.4004, 0.75], ["O", 0.8487, 0.3459, 0.9743], ["O", 0.0493, 0.0951, 0.6302], ["O", 0.5601, 0.7701, 0.5948], ["O", 0.3043, 0.1784, 0.6544], ["O", 0.3698, 0.8778, 0.978], ["Lu", 0.8455, 0.0097, 0.7573], ["O", 0.2095, 0.2616, 0.8721], ["O", 0.7018, 0.9173, 0.8964], ["O", 0.2284, 0.8829, 0.8645], ["Lu", 0.7741, 0.0802, 0.5271], ["O", 0.4804, 0.2087, 0.7112], ["O", 0.2748, 0.0264, 0.7829], ["Lu", 0.6768, 0.3461, 0.6138], ["O", 0.6848, 0.1426, 0.8767], ["O", 0.4596, 0.1226, 0.8464], ["O", 0.0726, 0.794, 0.5635], ["O", 0.5046, 0.2984, 0.5974], ["O", 0.5691, 0.9304, 0.813], ["O", 0.4361, 0.4804, 0.5305], ["O", 0.2065, 0.5038, 0.8105], ["O", 0.0, 0.8406, 0.6879], ["O", 0.1303, 0.8151, 0.7653], ["Lu", 0.6559, 0.572, 0.6688], ["O", 0.6072, 0.2987, 0.7985], ["Lu", 0.0995, 0.0862, 0.559], ["Lu", 0.2289, 0.4475, 0.8809], ["O", 0.7885, 0.8374, 0.7433], ["Lu", 0.4308, 0.294, 0.8232], ["O", 0.7643, 0.0765, 0.5914], ["O", 0.1231, 0.6014, 0.9692], ["O", 0.1118, 0.2649, 0.5736], ["O", 0.0746, 0.5721, 0.6647], ["O", 0.9109, 0.6425, 0.934], ["Lu", 0.5073, 0.2953, 0.5326], ["Lu", 0.1428, 0.1489, 0.8097], ["O", 0.0012, 0.2844, 0.8148], ["O", 0.9021, 0.8964, 0.9735], ["O", 0.1986, 0.0671, 0.9547], ["O", 0.3318, 0.2824, 0.5155], ["Lu", 0.9043, 0.8442, 0.5552], ["O", 0.3408, 0.7771, 0.5147], ["O", 0.766, 0.4227, 0.6718], ["Lu", 0.8239, 0.7986, 0.9216], ["Lu", 0.4303, 0.5702, 0.7157], ["Lu", 0.9264, 0.4776, 0.6422], ["O", 0.293, 0.2627, 0.7828], ["O", 0.8944, 0.9077, 0.8121], ["O", 0.3834, 0.7871, 0.7951]]}, "definitions": "The barrier for holes is the channel's valence edge less the insulator's, and that for electrons is the insulator's conduction edge less the channel's. By our own rule, the glass's valence edge passes over one filled level for every 20 anions, which in oxides usually puts it 0.2 to 0.7 eV under the highest, and with nitrogen can put it further. Its conduction edge passes over up to as many empty levels that are spread over fewer than ten atoms.", "run_times": ["r²SCAN and HSE06 on the channel's crystal in our DFT code (8 atoms): 28 s on 16 vCPUs (AMD EPYC).", "melt, quench and vibrations of the glass with PET-MAD, 6 runs (100 atoms): 776 to 1,995 s each on 4 vCPUs (AMD EPYC, Intel Xeon).", "r²SCAN relaxation of the glass in our DFT code, 6 runs (100 atoms): 135 to 831 s each on 16 vCPUs (AMD EPYC).", "levels of the glass in our DFT code, once with HSE06 and twice with dielectric-dependent PBE0, 6 runs (100 atoms): 531 to 915 s each on 16 vCPUs (AMD EPYC, Intel Xeon).", "melt and quench of the insulator on the channel with PET-MAD, 10 runs (240 atoms): 660 to 1,593 s each on 16 vCPUs (AMD EPYC, Intel Xeon).", "r²SCAN relaxation of the stack in our DFT code, 10 runs (240 atoms): 294 to 681 s each on 16 vCPUs (AMD EPYC, Intel Xeon)."]}